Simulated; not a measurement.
{"formula": "Ba3SrU2O9", "space_group": "C2", "property": "band gap", "method": {"name": "HSE06, without phonons or spin–orbit coupling", "program": "dft", "known_error": "We have no test on such magnets, and in our tests on four magnetic dioxides of actinides HSE06 missed the measured gap by 0.3 eV on average."}, "notes": ["Spin–orbit coupling, which is left out, splits a partly filled f shell, and may change this gap markedly.", "Coordinates of k are in the reciprocal axes of the conventional cell.", "The remaining notes are on the crystal's structure and ground state.", "The ground state's moments on uranium are the spins alone, without the orbital moments that spin–orbit coupling brings. The real moments on uranium, and their order, may be quite different, or they may vanish.", "r²SCAN+U can choose the wrong magnetic order, or give one to a crystal that really has none."], "caution": "The crystal's structure or ground state is in some doubt; see the notes after the results.", "values": {"band_gap_eV": 3.88, "gap_type": "indirect, but nearly direct", "valence_top_at": "zone-boundary point k = (1, 0, 0)", "conduction_bottom_at": "zone-boundary point k = (0, 0, 0.5)", "least_direct_gap_eV": 3.9, "least_direct_gap_at": "zone-boundary point k = (0, 0, 0.5)", "band_gap_with_spin_orbit_eV": null, "sizes_of_the_largest_moments_within_atomic_spheres_μB": {"U": 0.86}}, "structure": {"cell": {"a": 10.698, "b": 6.29, "c": 7.72, "beta": 90.43}, "sites": [["Ba", "2a", 0, 0, 0], ["Ba", "4c", 0.1605, 0.4847, 0.66], ["Sr", "2b", 0, 0.9778, 0.5], ["U", "4c", 0.1705, 0.4892, 0.1616], ["O", "2a", 0, 0.568, 0], ["O", "4c", 0.0668, 0.2617, 0.3013], ["O", "4c", 0.131, 0.717, 0.3501], ["O", "4c", 0.1638, 0.9018, 0.7151], ["O", "4c", 0.2168, 0.2432, 0.9675]], "relaxed_in": "r²SCAN+U (U = 1 eV on uranium)", "starting_structure": "a guess, made by putting other elements into another crystal's structure, and relaxing or resizing it with learned potentials"}, "ground_state": {"method": "r²SCAN+U", "program": "dft", "energy_above_hull_meV_per_atom": 0, "band_gap_eV": 2.64, "band_gap_with_spin_orbit_eV": 2.28, "magnetic_order": "antiferromagnetic"}, "notes_on_the_results": {"notes": ["HSE06 with spin–orbit coupling isn't set up here for magnets. The change that the coupling makes in r²SCAN+U would leave a gap of 3.52 eV, but what it does to this partly filled shell there needn't hold in HSE06.", "The remaining notes are on the crystal's structure and ground state.", "The crystal's relaxation began in space group P1 with 15 atoms in the primitive cell, and ended within 0.03 Å of the higher symmetry of space group C2.", "One compound that might be among its lowest competing phases, Ba₁₇U₁₁O₄₂ (from the Materials Project, space group P-1, with 70 atoms in its primitive cell), went uncalculated, so the energy above the hull may be too low."]}, "run_times": {"this_property": ["HSE06 single point with band energies, 2 runs (15 atoms, 48 k-points, bands at 4 k-points, spin-polarised): 7.2 to 15 min each on 16 vCPUs (Intel Xeon).", "PBEsol+U single point, 2 runs (15 atoms, 12 k-points, spin-polarised): 25 to 40 s each on 4 vCPUs (Intel Xeon).", "PBEsol+U search for the lowest filling of the orbitals (15 atoms, 12 k-points, spin-polarised, light settings): 23 s on 4 vCPUs (Intel Xeon).", "Together these used 6.1 vCPU-hours."]}}